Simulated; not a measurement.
{"formula": "BaAgF5", "space_group": "C2/c", "property": "Bader charges", "method": {"name": "r²SCAN, with Bader's analysis of the density", "program": "our DFT code", "known_error": "In our tests on over 100 crystals, our DFT code's and VASP's mean charges of an element differed by 0.01 e in the median, and by about 0.3 e at most, in perchlorates, where our DFT code's match a calculation with all the electrons."}, "notes": ["Sites are numbered by element in the order of the structure's list, and are given only where an element's atoms differ by 0.05 e or more.", "A Bader charge is not an oxidation state: in a salt it's usually smaller, and in an alloy it also counts how the atoms share the space.", "Our own script averages the atoms' charges, and gives any maximum of the density on a bond between two like atoms of a non-metal or metalloid to those atoms.", "The remaining notes are on the crystal's structure and ground state.", "In our tests on oxides and fluorides of Cu or Ag that is beyond divalent, the gap in r²SCAN was typically 45 to 65% narrower than HSE06's, which may itself be too wide."], "structure": {"cell": {"a": 8.69, "b": 5.386, "c": 9.977, "beta": 113.69}, "sites": [["Ag", "4a", 0, 0, 0], ["Ba", "4e", 0, 0.471, 0.25], ["F", "4e", 0, 0.9672, 0.25], ["F", "8f", 0.1255, 0.3075, 0.5512], ["F", "8f", 0.1952, 0.1926, 0.1189]], "relaxed_in": "r²SCAN", "starting_structure": "a calculated one from the Alexandria database"}, "values": {"mean_charges_e": {"Ag": 1.51, "Ba": 1.76, "F": -0.65}, "charges_of_unlike_sites_e": {"F1": -0.81, "F2": -0.62, "F3": -0.61}, "mean_basin_volumes_Å3": {"Ag": 13.2, "Ba": 23.6, "F": 14.0}}, "ground_state": {"method": "r²SCAN", "program": "our DFT code", "energy_above_hull_meV_per_atom": 35, "magnetic_order": "none"}, "notes_on_the_results": {"notes": ["The remaining notes are on the crystal's structure and ground state.", "Another structure of this formula, one built by analogy with a form of BaYF₅, in space group P-1, lies 28 meV per atom below the crystal."]}, "run_times": {"this_property": ["Our DFT code, r²SCAN single point with Bader charges (14 atoms, 192 k-points): 25 s on 4 vCPUs (AMD EPYC)."]}}